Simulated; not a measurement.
{"formula": "BaCa2Pd", "space_group": "Cmcm", "property": "orbital make-up of the electronic states", "method": {"name": "r²SCAN, with Löwdin's projections of the states", "program": "our DFT code", "known_error": "In our tests on 61 crystals, our DFT code and VASP agreed within 0.05 eV on a centre and 1 point on a share nine times in ten, but another choice of orbitals often changes a share by 10 to 60% of itself, and typically moves a centre by 0.1 eV, or by 0.3 for an early metal's d and 0.7 for a metal's p."}, "notes": ["Our DFT code projects the states on free atoms' orbitals, made orthogonal by Löwdin's method, and our own script averages over energy, so counts and shares are approximate.", "A shell's centre is the mean energy of the middle 80% of its filled states, over all its element's atoms, and its marks are the means around their 10% and 90% points. Its count includes its share of the bonds, so a formally empty shell has one too.", "Energies are from the Fermi level, and states are counted down to −12 eV, or −17 for Ba 5p. A shell may have gaps between its marks, so its centre is a mean and needn't be a level. Weight in a distant band can pull a mark far out, and the centre too.", "Densities of states are of both spins, and are converged to about 5%, except beside narrow peaks and in dips. Those at the Fermi level are averaged over about 0.1 eV, so beside a steep edge they take in its tail.", "The rest of the states lies in shells that aren't named, such as most elements' outer s, or in no orbital, as between the atoms. Most metals' empty p shells aren't projected on, so their neighbours' counts and shares take in part of that weight.", "The empty d shells of Ba and Ca are projected on for the shares, and not for the counts.", "The d shells of Ba and Ca are wide enough to take in part of the neighbours' states, so their weight at the Fermi level can be too high.", "These states are calculated without spin–orbit coupling, which would split Ba 5p."], "structure": {"cell": {"a": 4.253, "b": 13.734, "c": 9.931}, "sites": [["Ba", "4c", 0, 0.0761, 0.25], ["Ca", "8f", 0, 0.3438, 0.0716], ["Pd", "4c", 0, 0.7529, 0.25]], "relaxed_in": "r²SCAN", "starting_structure": "a calculated one from the Alexandria database"}, "values": {"filled_shells": {"Ba 5p": {"electrons_per_atom": 6.0, "centre_eV": -14.25, "lower_mark_eV": -14.4, "upper_mark_eV": -14.1}, "Pd 4d": {"electrons_per_atom": 9.7, "centre_eV": -2.92, "lower_mark_eV": -3.2, "upper_mark_eV": -2.7}}, "states_at_the_fermi_level_per_eV_per_atom": 0.49, "mean_states_per_eV_per_atom_in_ranges_from_the_fermi_level": {"−1.5 to 0 eV": 0.57, "−0.3 to 0 eV": 0.58, "0 to 0.3 eV": 0.68, "0 to 1.5 eV": 1.23}, "shares_at_the_fermi_level_percent": {"Ba 5d": 37, "Ca 3d": 29, "Pd 4d": 3, "the rest": 31}, "states_at_the_fermi_level_per_eV_per_atom_of_its_element": {"Ba 5d": 0.73, "Ca 3d": 0.29, "Pd 4d": 0.055}}, "ground_state": {"method": "r²SCAN", "program": "our DFT code", "energy_above_hull_meV_per_atom": 39, "magnetic_order": "none"}, "notes_on_the_results": {"notes": ["Within 1.5 eV of the Fermi level the density of states, per eV and atom and averaged over about 0.1 eV, is highest (1.71) at +0.85 eV. Within 1.5 eV of the Fermi level it is lowest (0.31) at the lower end of that range."]}, "run_times": {"this_property": ["Our DFT code, r²SCAN single point with density of states, 2 runs (8 atoms, 324 k-points, 1,792-point k-mesh for the density of states): 31 to 36 s each on 16 vCPUs (AMD EPYC).", "Of these, the runs added for the analysis of the shells (methods run: r²SCAN) used 8.3 vCPU-minutes.", "Of these, the runs added for the analysis of the Fermi level (methods run: r²SCAN) used 9.6 vCPU-minutes.", "A calculation may also rest on runs that weren't added for it."]}}